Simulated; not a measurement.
{"formula": "SrRuO3", "space_group": "Cm", "property": "surface energy and band edges", "of": {"face": "(1 1 0)", "terminations": ["Sr, with O at 0.13 Å and 2 O at 0.38 Å beneath it as cut", "Sr, with O at 0.11 Å and Sr at 0.94 Å beneath it as cut"]}, "method": {"name": "r²SCAN on a slab, with HSE06 for the band edges that are marked so", "program": "dft", "known_error": "Magnets with a gap are untested, and on ten faces of other crystals ionisation energies were on average 0.8 eV too low in r²SCAN and 0.4 eV off in HSE06, and up to 1.7 and 1.1 too low."}, "notes": ["The slab was started in the crystal's magnetic order, and no other was tried at the face.", "The band edges given are the crystal's own.", "The surface stress is rough: in our test on one face of a metal, it went from 0.8 to 1.9 N/m with the mesh and the thickness.", "The moments are sizes, for each element's outermost atoms, however deep those lie. Each is within a sphere whose radius is about 0.4 of its atom's shortest bond, so a change in that bond at the face changes the value by that alone.", "The cut breaks 24.8 Sr–O (2.60 to 2.85 Å) and 2.5 Ru–O (1.98 Å) bonds per nm², for the two new faces together.", "The slab's two sides differ, so its energy and stress are their means, and any pair of numbers is in the order of the terminations.", "The slab's atoms weren't shaken in DFT, so any distortion that orders the orbitals at the face may have been missed. In our tests with a U on six faces whose ions have a choice of orbitals, shaking lowered two surface energies, by 12 and 23%.", "The slab is bare and stoichiometric. A learned potential (PET-OMat) chose its cut and starting positions, from which r²SCAN relaxed it, with its middle held. A reconstruction may have been missed.", "The remaining notes are on the crystal's structure and ground state.", "r²SCAN can choose the wrong magnetic order, or give one to a crystal that really has none."], "caution": "Some of these results are doubtful; see the notes after them.", "values": {"mean_surface_energy_J_per_m2": 0.84, "ionisation_energy_eV": [3.75, 2.76], "electron_affinity_eV": [3.63, 2.64], "ionisation_energy_hse06_eV": [4.81, 3.32], "electron_affinity_hse06_eV": [3.64, 2.15], "work_function_eV": [3.74, 2.75], "mean_tensile_surface_stress_averaged_over_directions_N_per_m": -0.2, "outer_atoms_move_out_from_slab_middle_A": [{"Sr": -0.33}, {"Sr": -0.37}], "moment_within_spheres_of_topmost_atoms_μB": [{"Ru": 0.7}, {"Ru": 0.92}], "their_moment_within_spheres_in_the_crystal_μB": [{"Ru": 0.86}, {"Ru": 0.91}]}, "measured": ["Measured on SrRuO3 (Pnma): work function 5.3 eV.", "Measured on SrRuO3 (perovskite, Pnma): work function 5.2 eV.", "Measured on SrRuO3 (Pnma): work function 5.3 eV (approximate value)."], "structure": {"cell": {"a": 9.698, "b": 5.607, "c": 7.668, "beta": 113.41}, "sites": [["Sr", "2a", 0, 0, 0], ["Sr", "2a", 0.1979, 0, 0.6389], ["Sr", "2a", 0.42, 0, 0.2804], ["Ru", "2a", 0.5797, 0, 0.7977], ["Ru", "2a", 0.7222, 0, 0.1471], ["Ru", "2a", 0.8164, 0, 0.4994], ["O", "2a", 0.5025, 0, 0.004], ["O", "2a", 0.6497, 0, 0.5942], ["O", "2a", 0.9411, 0, 0.3426], ["O", "4b", 0.1999, 0.2475, 0.3148], ["O", "4b", 0.2358, 0.2629, 0.9587], ["O", "4b", 0.4316, 0.2573, 0.6811]], "relaxed_in": "r²SCAN", "starting_structure": "a calculated one from the Open Quantum Materials Database", "slab": {"atoms": 150, "thickness_A": 23.7, "surface_cell": {"a": 7.67, "b": 11.19, "gamma": 70.1}}}, "ground_state": {"method": "r²SCAN", "program": "dft", "energy_above_hull_meV_per_atom": 51, "magnetic_order": "antiferromagnetic"}, "notes_on_the_results": {"notes": ["The slab has next to no gap. That may be because its faces have states of their own or charge passes between them, but also because its d or f electrons have filled other orbitals than in the crystal, so all its values are doubtful.", "HSE06 was run on a mesh that is coarse for a slab with no gap, so its band edges are less sure.", "The remaining notes are on the crystal's structure and ground state.", "The crystal's relaxation began in space group R-3m with 15 atoms in the primitive cell, and didn't keep that symmetry.", "The crystal lies 51 meV per atom above another structure of this formula, one from the Materials Project in space group Pnma.", "Against the structure on which the magnetic orders were first compared, the lowest one's relaxation strains the crystal by up to 2.0% and shifts atoms by up to 0.52 Å.", "Without a U, the gap in r²SCAN of a compound with moments on an open d shell can be several times too narrow.", "The ground state leaves out spin–orbit coupling, which is strong on Ru, and can change or remove the moments, and with them the order and any gap."]}, "run_times": {"this_property": ["The learned potential PET-OMat, first guess at the structure, which DFT may not use (30 atoms): 9 s on 4 vCPUs (AMD EPYC).", "The learned potential PET-OMat, screening and relaxations of candidate slabs, 4 runs: from 91 s (at most 96 atoms, 1 face) to 6.4 min (at most 200 atoms, 4 faces) on 16 vCPUs (AMD EPYC), summing to 15 min.", "r²SCAN single point, 17 runs (spin-polarised): from 36 s (30 atoms, 80 k-points) to 17 min (90 atoms, 80 k-points, cell with vacuum) on 16 vCPUs (AMD EPYC), summing to 93 min.", "r²SCAN single point, 4 runs (150 atoms, 40 k-points, spin-polarised, cell with vacuum): 10 to 30 min each on 32 vCPUs, summing to 65 min.", "r²SCAN relaxation in a fixed cell, 7 runs (spin-polarised, cell with vacuum): from 2.2 min (90 atoms, 8 k-points, 6 steps) to 15 min (90 atoms, 35 k-points, 8 steps) on 16 vCPUs, summing to 45 min.", "r²SCAN relaxation in a fixed cell, 2 runs (150 atoms, spin-polarised, cell with vacuum): 8.3 min (20 k-points, 5 steps) and 8.7 min (21 k-points, 6 steps) on 32 vCPUs (AMD EPYC).", "r²SCAN single point with band energies (150 atoms, 40 k-points, bands at 17 k-points, spin-polarised, cell with vacuum): 20 min on 32 vCPUs (Intel Xeon).", "r²SCAN single point with band energies, 2 runs (30 atoms, bands at 1 k-point, spin-polarised): 20 s (24 k-points) and 27 s (48 k-points) on 16 vCPUs (AMD EPYC).", "HSE06 single point with band energies (30 atoms, 24 k-points, bands at 2 k-points, spin-polarised): 2.1 min on 16 vCPUs (AMD EPYC).", "HSE06 single point (90 atoms, 6 k-points, spin-polarised, cell with vacuum): 8.0 min on 32 vCPUs (AMD EPYC).", "HSE06 single point, 2 runs (spin-polarised, cell with vacuum): 14 min (60 atoms, 12 k-points) and 28 min (90 atoms, 8 k-points) on 16 vCPUs (AMD EPYC).", "Together these used 111 vCPU-hours.", "These runs were for 3 cuts of its faces together."]}}